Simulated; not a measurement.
{"molecule": "W(CO)2(NH3)", "what": "The cross section and rate for the ionisation of amminedicarbonyltungsten by electrons, with its polarisability, in the gas", "formula": "C2H3NO2W", "ligands": {"CO": "carbonyl", "NH3": "ammine"}, "about": "Each species is calculated as one molecule in vacuum, in its lowest form found. Molecules are chosen to fill series, and some have never been made.", "series": ["The ions of M(CO)2(NH3), in the gas", "The ions of W(CO)2L (L neutral), in the gas", "The ions of W(CO)ₙ(NH3), in the gas"], "method": {"structure": "The lowest form found of the neutral, a triplet, from starts that the learned potential OrbMol-v2 proposed. It was relaxed in ωB97X-D3(BJ), in PySCF.", "cross_section": "The binary-encounter-Bethe (BEB) model of Kim and Rudd (Phys. Rev. A 50, 3954), a formula with no fitted constant, on the binding and kinetic energies of Hartree–Fock orbitals from PySCF 2.15.1. Those are in def2-TZVP. The level with the largest share (86%) of the orbital that ωB97X-D3(BJ)'s ion lacks is moved to ωB97M-V's vertical ionisation energy, as is any that lies above that, and the others keep Hartree–Fock's energies, which are often too deep. The rates depend strongly on those levels, so they're rougher than the peak. It's the total over all the ions that a collision gives, but leaves out excitation followed by autoionisation. Orbitals of like energies are listed together. Atoms beyond Ne have that basis uncontracted, and SBKJC core potentials, after Huo and Kim (Chem. Phys. Lett. 319, 576). Ionisation from those cores is left out.", "on_G₀W₀'s_levels": "The same sum, on ωB97X-D3(BJ)'s orbitals in that basis, with their binding energies from PySCF's G₀W₀ (density-fitted, by analytic continuation), and with no level moved. Each estimates a band of the photoelectron spectrum, without spin–orbit coupling, though beyond about 20 eV a real band often breaks up into satellites. Levels that DFT puts deeper than 40 eV only keep DFT's energies, and are marked so. A level's make-up is Löwdin's, in the free atoms' orbitals. Each spin has levels of its own, which only roughly stand for the ion's multiplets.", "dipole_and_polarisability": "ωB97M-V without its VV10 term, in PySCF, with all electrons in x2c-TZVPPall and diffuse functions. The polarisability is the electronic part alone, from the dipole in small static fields."}, "checks_against_measurements": ["On 1 measured peak cross section of a transition metal's compound, BEB on Hartree–Fock's levels is off by 0.30 Å² (2.0%), but that is too few to judge. BEB on G₀W₀'s levels is off by 9.7%.", "The rates, and the cross sections away from the peak, aren't checked.", "On 23 measured first photoelectron bands of transition metals' compounds (mostly closed shells), G₀W₀ is off by a mean of 0.25 eV (2.6%) and at most 0.7 eV, which passes the limit of 5% that was set beforehand. Their deeper levels aren't checked.", "On 16 measured polarisabilities (of hydrides, halides, three metallocenes and OsO4), ωB97M-V is off by a mean of 0.31 Å³ (3.6%), which passes the limit of 6% that was set beforehand, as do its trends. It had no case like this one, so this counts as unchecked."], "vertical_ionisation_energy_eV": {"ωB97M-V": 6.5, "PBE0-D3(BJ)": 6.66, "r²SCAN-D4": 6.72, "B2GP-PLYP-D3(BJ)": 6.81, "CCSD(T)": 6.69}, "Hartree–Fock_orbitals_[binding_eV,kinetic_eV,electrons]": [[6.4, 39.5, 1, "moved to the ionisation energy"], [6.7, 37.3, 1], [8.0, 32.9, 1], [8.3, 38.9, 1], [8.4, 43.3, 1], [8.6, 42.7, 1], [13.9, 54.2, 1], [14.0, 48.3, 1], [14.3, 56.1, 1], [15.1, 50.4, 2], [15.5, 48.7, 3], [16.0, 50.9, 3], [16.4, 49.5, 1], [17.4, 51.5, 2], [19.1, 64.5, 1], [19.8, 66.8, 1], [20.3, 36.3, 4], [20.9, 59.2, 2], [34.3, 49.5, 2], [37.8, 75.9, 2], [39.1, 76.5, 2], [49.1, 50.9, 1], [50.2, 49.5, 1], [51.2, 48.8, 1], [53.7, 48.6, 3], [90.7, 36.7, 1], [93.1, 36.0, 1], [307.6, 436.2, 4], [426.2, 601.8, 2], [559.5, 794.4, 4]], "BEB_cross_section_Å²": {"8 eV": 0.436, "10 eV": 1.65, "12 eV": 2.85, "15 eV": 4.34, "20 eV": 7.02, "30 eV": 11.2, "50 eV": 14.5, "70 eV": 15.3, "100 eV": 14.9, "200 eV": 12.1, "500 eV": 7.23, "1000 eV": 4.42}, "its_peak": {"eV": 75, "Å²": 15.3}, "BEB_rate_coefficient_for_Maxwellian_electrons_m³_per_s": {"kT = 2 eV": {"value": 1.7e-15, "with_the_methods'_highest_and_lowest_ionisation_energies": [1.6e-15, 1.7e-15]}, "kT = 3 eV": {"value": 7.9e-15, "with_the_methods'_highest_and_lowest_ionisation_energies": [7.5e-15, 7.9e-15]}, "kT = 5 eV": {"value": 3.3e-14, "with_the_methods'_highest_and_lowest_ionisation_energies": [3.2e-14, 3.3e-14]}, "kT = 10 eV": {"value": 1.3e-13, "with_the_methods'_highest_and_lowest_ionisation_energies": [1.2e-13, 1.3e-13]}}, "on_G₀W₀'s_levels": {"G₀W₀_levels_[binding_eV,kinetic_eV,electrons,make-up]": [[6.3, 44.0, 1, "64% W 5d, 22% O 2p"], [6.8, 40.0, 1, "49% W 5d, 24% O 2p"], [6.9, 35.4, 1, "76% W 5d"], [7.0, 43.5, 2, "76% W 5d"], [7.5, 38.4, 1, "50% W 5d, 21% O 2p"], [12.5, 56.9, 2, "51% O 2p"], [13.4, 52.2, 4, "52% O 2p, 26% C 2p"], [13.6, 50.5, 2, "52% O 2p, 32% C 2p"], [13.6, 51.4, 1, "31% N 2p, 28% O 2p"], [13.9, 50.4, 1, "62% O 2p, 33% C 2p"], [14.2, 47.7, 2, "46% O 2p, 30% C 2p"], [15.2, 52.3, 2, "34% O 2p, 33% N 2p"], [16.7, 67.9, 2, "49% O 2p, 20% C 2s"], [17.6, 55.2, 2, "30% C 2s, 24% O 2p"], [19.2, 37.0, 4, "66% N 2p, 30% H 1s"], [30.3, 50.3, 2, "61% N 2s, 34% H 1s"], [32.2, 77.3, 4, "58% O 2s"], [46.0, 50.0, 2, "98% W 5p", "DFT's"], [47.3, 49.1, 4, "97% W 5p", "DFT's"], [82.4, 37.0, 2, "96% W 5s", "DFT's"], [281.2, 435.4, 4, "99% C 1s", "DFT's"], [394.8, 601.4, 2, "100% N 1s", "DFT's"], [523.0, 793.7, 4, "100% O 1s", "DFT's"]], "BEB_cross_section_Å²": {"8 eV": 0.898, "10 eV": 2.5, "12 eV": 3.86, "15 eV": 5.87, "20 eV": 9.34, "30 eV": 14.0, "50 eV": 17.5, "70 eV": 18.2, "100 eV": 17.7, "200 eV": 14.1, "500 eV": 8.34, "1000 eV": 5.08}, "its_peak": {"eV": 70, "Å²": 18.2}, "BEB_rate_coefficient_for_Maxwellian_electrons_m³_per_s": {"kT = 2 eV": 2.6e-15, "kT = 3 eV": 1.1e-14, "kT = 5 eV": 4.5e-14, "kT = 10 eV": 1.6e-13}, "agreement": "Its first level, at 6.28 eV, is 3% below ωB97M-V's vertical ionisation energy without its spin–orbit shift. Its peak is 19% above that on Hartree–Fock's levels, and its rate at kT = 3 eV is 42% above theirs."}, "in_ωB97M-V": {"dipole_moment_D": 10.24, "mean_polarisability_Å³": 15.9}, "atoms_in_ωB97X-D3(BJ)_Å": "W 0.000 0.000 0.000; C -1.729 0.193 -0.878; O -2.748 0.324 -1.413; C 0.223 1.212 -1.453; O 0.351 1.954 -2.343; N 1.660 -0.650 1.441; H 2.416 -1.103 0.932; H 2.055 0.158 1.915; H 1.347 -1.300 2.159", "run_times": ["ωB97X-D3(BJ) relaxations of a neutral species, with its vibrations, and its single points in four functionals and with spin–orbit coupling, and its ions at that structure, its Hartree–Fock orbitals and its dipole in small fields, in PySCF (9 atoms): 1,179 s on 8 vCPUs (AMD EPYC).", "ωB97X-D3(BJ) single points of a neutral and its cation, with the neutral's Hartree–Fock orbitals and G0W0 levels, in PySCF (9 atoms): 58 s on 4 vCPUs (AMD EPYC)."]}